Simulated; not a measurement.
{"formula": "MgMnAu2O6", "space_group": "C2/c", "property": "relaxed structure and formation energy", "method": {"name": "r²SCAN+U (U = 1.7 eV on Mn)", "program": "our DFT code", "known_error": "On oxides and halides with a U in our tests, it missed measured formation enthalpies by 0.03 eV per atom and volumes by 1% on average. Its competing phases and elements may have used any of our builds. Put on one zero, their energies agreed within 0.13 meV per atom in nine of ten, but about one magnetic run in fifty ended in another state."}, "notes": ["A learned potential took the relaxation's first steps, and DFT finished it. No distortion of lower symmetry was looked for, except any that an order of spins or orbitals brings, so the crystal may be unstable against one.", "The values with spin–orbit coupling rest on a further run, with no atom moved and the spins started along c. All the others leave it out. In our tests on six compounds, our DFT code and VASP differed by 0.01 eV per atom on average in the coupling's effect on the formation energy.", "The hull is built from a list of measured and predicted phases of these elements, in the same method. Most of those were relaxed by a learned potential and then loosely by DFT, which in a few left the potential's cell as it was.", "The energies of the metals with a U, and of O₂, F₂ and Cl₂, each have a shift that is fitted to measured formation enthalpies.", "A label such as O1 counts that element's sites, in the structure's order.", "The formation energy is relative to hcp Mg, Mn's fitted energy, fcc Au and O₂'s fitted energy.", "Our list of phases has no other structure of this formula, so none was compared.", "Its gap is called direct or indirect in the zone of the magnetic cell, which is twice as large as the crystal's primitive cell and folds its bands.", "In our tests on oxides, the gap in r²SCAN with a U missed measured ones by 0.5 eV on average, and was about as often too wide as too narrow.", "r²SCAN+U can choose the wrong magnetic order, or give one to a crystal that really has none."], "values": {"formation_energy_eV_per_atom": -1.146, "energy_above_hull_meV_per_atom": 166, "band_gap_eV": 1.16, "gap_is_direct": false, "least_direct_gap_eV": 1.19, "density_g_per_cm3": 8.06, "volume_Å3_per_atom": 11.73, "magnetic_order": "antiferromagnetic", "kind_of_order_is_decided_in_this_method": true, "net_moment_μB_per_formula_unit": 0.0, "formation_energy_with_spin_orbit_eV_per_atom": -1.165, "band_gap_with_spin_orbit_eV": 1.18, "dimensions_of_bonding": 3, "is_polar": false, "nearest_neighbours_Å": {"Mn–O": 1.81, "Au–O": 1.97, "Mg–O": 2.05}, "neighbours": {"Mg": "6 O (2 at 2.05, 2 at 2.06 and 2 at 2.08 Å) [MgO₆ octahedron, angles 77 to 97°]", "Mn": "6 O (2 at 1.81, 2 at 1.96 and 2 at 2.04 Å) [MnO₆ octahedron, uneven bonds, angles 79 to 99°]", "Au": "4 O at 1.97 to 2.07 Å [AuO₄ square, angles 80 to 101°]", "O1": "1 Mn at 1.81 Å and 1 Au at 1.97 Å (Mn–O–Au 121°)", "O2": "1 Au at 2.01 Å, 1 Mn at 2.04 Å and 2 Mg at 2.06 and 2.08 Å", "O3": "1 Mn at 1.96 Å, 2 Au at 2.05 and 2.07 Å and 1 Mg at 2.05 Å"}, "shortest_distances_of_other_pairs_Å": {"Mn–Au": 2.86, "Mg–Mg": 2.91, "Mg–Mn": 3.07, "Au–Au": 3.08, "Mg–Au": 3.42}, "lowest_mixture_of_other_formulas": [{"formula": "Au2O3", "space_group": "Fdd2", "share_of_atoms": 0.5, "formation_energy_eV_per_atom": -0.233, "structure_is_from": "the Materials Project"}, {"formula": "MgMnO3", "space_group": "R-3", "share_of_atoms": 0.5, "formation_energy_eV_per_atom": -2.39, "structure_is_from": "the Materials Project"}], "energy_above_that_mixture_meV_per_atom": 166}, "structure": {"cell": {"a": 10.067, "b": 9.324, "c": 5.038, "beta": 97.16}, "sites": [["Mg", "4e", 0, 0.0781, 0.25], ["Mn", "4e", 0, 0.7344, 0.25], ["Au", "8f", 0.2338, 0.3436, 0.2454], ["O", "8f", 0.1022, 0.3986, 0.9401], ["O", "8f", 0.1052, 0.0966, 0.9257], ["O", "8f", 0.1147, 0.2289, 0.4701]], "relaxed_in": "r²SCAN+U (U = 1.7 eV on Mn)", "before_relaxation": {"source": "a calculated one from the Alexandria database", "space_group": "C2/c", "cell": {"a": 10.208, "b": 9.599, "c": 5.128, "beta": 96.7}, "sites": [["Mg", "4e", 0, 0.0775, 0.25], ["Mn", "4e", 0, 0.738, 0.25], ["Au", "8f", 0.2333, 0.3424, 0.2446], ["O", "8f", 0.1016, 0.3957, 0.9419], ["O", "8f", 0.1041, 0.0955, 0.9235], ["O", "8f", 0.1157, 0.2255, 0.4681]]}}, "notes_on_the_results": {"notes": ["Through its 6 O, Mg shares edges with 2 Mg and 3 Mn, and corners with 8 Au. Through its 6 O, Mn shares edges with 3 Mg and 2 Au, and corners with 4 Au. Through its 4 O, Au shares edges with 1 Mn and 1 Au, and corners with 4 Mg and 2 Mn.", "Occupations of the d shells' natural orbitals, out of 1 for each spin, with U = 1.7 eV on Mn: Mn, majority 1.00, 0.99, 0.98, 0.51, 0.48 and minority 0.33, 0.29, 0.17, 0.16, 0.13."]}, "run_times": {"relaxation_and_ground_state": ["The learned potential PET-OMat, first guess at the structure, which DFT may not use (20 atoms): 11 s on 4 vCPUs (AMD EPYC).", "Our DFT code, r²SCAN+U single point, 2 runs (20 atoms): 20 s (40 k-points, spin-polarised) and 20 s (90 k-points, light settings) on 4 vCPUs (AMD EPYC).", "Our DFT code, r²SCAN+U single point, 16 runs (spin-polarised): from 11 s (20 atoms, 108 k-points, light settings) to 46 s (40 atoms, 90 k-points) on 16 vCPUs (AMD EPYC), summing to 6.9 min.", "Our DFT code, r²SCAN+U relaxation (20 atoms, 75 k-points, spin-polarised, 7 steps): 21 s on 16 vCPUs (AMD EPYC).", "Our DFT code, r²SCAN+U single point with band energies, 4 runs (40 atoms, spin-polarised): from 24 s (18 k-points, bands at 15 k-points) to 1.9 min (90 k-points, bands at 108 k-points) on 16 vCPUs (AMD EPYC), summing to 4.8 min.", "Our DFT code, r²SCAN+U+SOC single point with band energies (40 atoms, 18 k-points, bands at 15 k-points): 86 s on 16 vCPUs (AMD EPYC).", "Together these used 3.6 vCPU-hours."]}}